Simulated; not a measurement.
{"material": "amorphous Hf₆₈Lu₃₂ oxide", "family": "amorphous high-κ oxides", "design": {"base": "Hf", "second": "Lu", "second_percent": 32, "third": null, "third_percent": 0, "fourth": null, "fourth_percent": 0, "nitrogen": 0}, "nominal_atomic_percent": {"Hf": 23.94, "Lu": 11.27, "O": 64.79}, "method": "One cell of this glass, which learned potentials quenched from the melt and DFT then relaxed. One cell's values scatter about the glass's. Springs kept the hot anions from pairing. So fast a quench leaves more disorder than a real glass has, and the composition may really crystallise or unmix. VASP then calculated the cells in r²SCAN+rVV10 at one k-point, without spin. A cell counts as relaxed if no force is over 0.15 eV/Å. A learned potential proposes how the ions follow a strain or a field, and directions in which it slides are pinned. That can leave one cell's modulus a fifth too high. The moduli are Voigt's averages, an upper bound. Neighbours are counted within 1.32 times the cation's usual distance to its three nearest anions, and their means are over the cations. The mean bond length averages each kind of bond's median. The formation energy is from the elements' crystals and molecules, whose runs had their own cutoff and k-meshes, with no correction. The electrons' responses are plain r²SCAN's. The spectrum is of independent electrons on a finer mesh, with the empty bands raised by HSE06's shift. Tauc's line is fitted where α is 30,000 to 200,000 per cm, and no gap is given where it ends well below the cells' lowest transitions. The index is at 633 nm, from ε∞ in a finite field, with that spectrum's dispersion.", "check_against_measurements": {"summary": "Against measurements on dense films and bulk glasses of oxides and oxynitrides, this method's mean error, and its root-mean-square error in a change, were: density 1% low and 5% (45 cases); Young's modulus 18% low and 21% (29 cases); index 1% high and 3% (34 cases); dielectric constant κ 3% low and 37% (76 cases); Tauc gap 13% low and 23% (31 cases, and 1 with no value). Over amorphous materials of all sorts, they were 1% high and 2% for 50 bond lengths, and 1% high and 13% for 53 coordination numbers. No formation energy or thermal conductivity was compared.", "properties": {"density": {"bar": "met", "least_change_taken_as_resolved": "12%"}, "Young's modulus": {"bar": "missed, with an error in a change of 21% (23% among films), against a bar of 11% and 64% for predicting no change", "least_change_taken_as_resolved": "26%"}, "refractive index": {"bar": "missed, with an error in a change of 4.1% among films, against a bar of 3.5% and 19% for predicting no change", "least_change_taken_as_resolved": "7%"}, "dielectric constant κ": {"bar": "missed, with an error in a change of 37% (45% among films), against a bar of 15% and 90% for predicting no change", "least_change_taken_as_resolved": "57%"}, "Tauc gap": {"bar": "missed, with an error in a change of 23%, against a bar of 9% and 39% for predicting no change", "least_change_taken_as_resolved": "26%"}, "mean bond length": {"bar": "missed, with an error in a change of 2.7% among films, against a bar of 2% and 22% for predicting no change", "least_change_taken_as_resolved": "4%"}, "mean coordination number": {"bar": "missed, with an error in a change of 13% (15% among films), against a bar of 10% and 69% for predicting no change", "least_change_taken_as_resolved": "17%"}}}, "atoms_in_the_cell": {"Hf": 24, "Lu": 10, "O": 63}, "density_g_per_cm3": 9.401, "youngs_modulus_gpa": 145.961, "mean_coordination": 6.235, "mean_bond_length_angstrom": 2.146, "formation_energy_ev_per_atom": -3.755, "bulk_modulus_gpa": 146.769, "shear_modulus_gpa": 54.698, "failures": [], "structure_from_the_learned_potential": {"cubic_cell_side_angstrom": 10.767, "positions_angstrom": {"Hf": [[8.456, 2.386, 2.709], [3.64, 6.125, 5.068], [0.324, 10.2, 2.259], [3.678, 9.81, 6.603], [0.527, 0.406, 6.836], [9.06, 2.511, 10.048], [3.562, 0.563, 1.795], [4.766, 2.565, 7.793], [3.663, 3.766, 2.203], [5.782, 1.118, 4.607], [7.369, 7.957, 10.514], [7.267, 10.572, 8.056], [2.294, 7.104, 2.051], [10.149, 10.011, 9.987], [5.881, 8.067, 2.773], [6.91, 5.155, 1.064], [1.4, 4.206, 7.648], [7.769, 6.804, 5.132], [3.819, 4.935, 9.931], [6.655, 0.074, 1.204], [9.174, 3.104, 5.972], [2.081, 7.569, 9.052], [9.293, 7.499, 2.383], [9.824, 7.629, 7.813]], "Lu": [[0.346, 5.053, 4.162], [0.705, 2.442, 2.238], [6.271, 4.177, 4.605], [0.764, 8.297, 5.054], [4.455, 10.459, 9.554], [5.472, 7.262, 7.569], [8.668, 10.416, 4.704], [10.49, 5.289, 10.648], [1.75, 1.634, 9.759], [7.666, 4.966, 8.248]], "O": [[0.156, 3.275, 9.653], [7.902, 7.263, 7.033], [10.04, 8.976, 0.994], [7.568, 8.895, 1.686], [8.001, 1.521, 0.826], [1.821, 0.682, 2.823], [3.091, 9.13, 8.471], [8.549, 8.919, 9.025], [1.817, 10.081, 5.807], [4.089, 7.263, 3.166], [5.016, 9.827, 2.168], [1.644, 5.475, 9.333], [5.754, 6.161, 5.593], [6.452, 9.768, 10.201], [9.701, 6.763, 4.439], [3.097, 3.292, 8.931], [2.776, 10.743, 0.06], [9.878, 3.368, 3.859], [0.203, 6.33, 1.987], [9.867, 0.878, 3.02], [4.591, 1.975, 3.07], [3.609, 0.814, 7.846], [6.068, 1.279, 8.61], [7.435, 6.395, 3.012], [9.766, 3.412, 1.209], [3.778, 7.826, 6.171], [5.235, 2.666, 5.862], [9.815, 1.192, 5.801], [0.16, 8.194, 9.42], [7.609, 2.452, 4.687], [9.603, 5.85, 8.738], [2.879, 5.308, 1.047], [5.589, 9.386, 7.726], [7.892, 4.172, 10.296], [0.108, 0.764, 0.46], [5.107, 1.048, 0.479], [5.925, 7.009, 0.98], [6.683, 6.642, 9.267], [9.958, 9.099, 3.601], [7.023, 3.84, 2.545], [2.334, 7.833, 0.253], [7.148, 0.236, 6.137], [2.597, 2.438, 1.013], [3.965, 6.62, 8.941], [7.115, 8.577, 4.416], [10.752, 4.401, 6.217], [1.843, 6.564, 4.272], [9.954, 9.367, 6.424], [2.859, 4.852, 6.459], [5.47, 4.307, 8.485], [8.634, 6.525, 0.632], [7.178, 0.569, 3.173], [8.865, 0.647, 9.141], [1.874, 3.891, 3.195], [4.412, 4.72, 3.798], [8.65, 3.048, 7.94], [0.747, 10.724, 8.739], [5.123, 4.29, 0.642], [1.619, 8.798, 2.918], [1.219, 2.211, 7.372], [7.942, 4.794, 5.868], [4.577, 10.459, 4.985], [0.905, 7.287, 7.082]]}}, "structure_relaxed_by_dft": {"cubic_cell_side_angstrom": 10.754, "positions_angstrom": {"Hf": [[8.435, 2.384, 2.684], [3.633, 6.117, 5.072], [0.332, 10.19, 2.238], [3.677, 9.805, 6.602], [0.522, 0.405, 6.841], [9.039, 2.509, 10.019], [3.56, 0.544, 1.825], [4.757, 2.569, 7.785], [3.665, 3.753, 2.193], [5.776, 1.113, 4.611], [7.379, 7.953, 10.513], [7.255, 10.567, 8.058], [2.284, 7.08, 2.039], [10.136, 9.996, 9.978], [5.87, 8.059, 2.789], [6.897, 5.159, 1.045], [1.377, 4.189, 7.647], [7.756, 6.799, 5.131], [3.807, 4.934, 9.907], [6.648, 0.074, 1.205], [9.158, 3.092, 5.946], [2.069, 7.555, 9.013], [9.27, 7.499, 2.393], [9.805, 7.628, 7.795]], "Lu": [[0.334, 5.062, 4.159], [0.693, 2.439, 2.241], [6.253, 4.169, 4.589], [0.79, 8.298, 5.044], [4.453, 10.443, 9.553], [5.479, 7.255, 7.564], [8.662, 10.41, 4.689], [10.495, 5.279, 10.634], [1.756, 1.63, 9.757], [7.659, 4.965, 8.212]], "O": [[0.167, 3.263, 9.619], [7.866, 7.23, 7.05], [10.017, 8.952, 0.988], [7.562, 8.884, 1.693], [7.995, 1.506, 0.8], [1.811, 0.688, 2.843], [3.081, 9.124, 8.466], [8.536, 8.902, 9.008], [1.821, 10.084, 5.812], [4.08, 7.254, 3.162], [5.014, 9.811, 2.174], [1.658, 5.466, 9.317], [5.744, 6.171, 5.561], [6.466, 9.77, 10.185], [9.687, 6.777, 4.457], [3.099, 3.279, 8.925], [2.763, 10.695, 0.103], [9.858, 3.366, 3.837], [0.196, 6.325, 2.002], [9.842, 0.872, 3.005], [4.585, 1.979, 3.085], [3.608, 0.815, 7.843], [6.068, 1.3, 8.606], [7.424, 6.393, 3.021], [9.746, 3.391, 1.186], [3.767, 7.819, 6.18], [5.238, 2.66, 5.859], [9.805, 1.192, 5.797], [0.145, 8.179, 9.401], [7.608, 2.436, 4.668], [9.618, 5.828, 8.702], [2.861, 5.296, 1.038], [5.58, 9.388, 7.725], [7.883, 4.168, 10.274], [0.118, 0.751, 0.464], [5.092, 1.056, 0.504], [5.925, 7.016, 1.001], [6.672, 6.616, 9.301], [9.972, 9.087, 3.588], [7.017, 3.843, 2.524], [2.284, 7.807, 0.24], [7.134, 0.243, 6.137], [2.603, 2.421, 1.015], [3.962, 6.632, 8.944], [7.132, 8.58, 4.413], [10.734, 4.385, 6.206], [1.851, 6.558, 4.268], [9.936, 9.351, 6.427], [2.849, 4.848, 6.473], [5.454, 4.327, 8.45], [8.63, 6.513, 0.635], [7.162, 0.58, 3.158], [8.871, 0.641, 9.115], [1.872, 3.908, 3.176], [4.387, 4.721, 3.787], [8.647, 3.029, 7.92], [0.754, 10.7, 8.734], [5.109, 4.304, 0.635], [1.642, 8.794, 2.9], [1.232, 2.199, 7.35], [7.932, 4.79, 5.863], [4.586, 10.421, 4.971], [0.915, 7.277, 7.08]]}}, "run_times": ["melt and quench on the learned potential PET-MAD-S 1.6 (with VASP's single points, to correct its pressure), 6 runs (97 to 102 atoms): 8,236 to 9,301 s each on 4 vCPUs (AMD EPYC).", "r²SCAN+rVV10 relaxation in VASP, 6 runs (97 to 102 atoms): 754 to 9,015 s each on 16 vCPUs (AMD EPYC, Intel Xeon).", "r²SCAN response to a field in VASP, 4 runs (97 to 102 atoms): 1,697 to 3,813 s each on 16 vCPUs (AMD EPYC, Intel Xeon).", "r²SCAN+rVV10 force constants in VASP, 4 runs (97 to 102 atoms): 788 to 3,434 s each on 16 vCPUs (AMD EPYC, Intel Xeon).", "r²SCAN+rVV10 elastic constants in VASP, 5 runs (97 to 102 atoms): 1,437 to 2,982 s each on 16 vCPUs (AMD EPYC).", "HSE06 levels in VASP, 4 runs (97 to 102 atoms): 274 to 1,136 s each on 16 vCPUs (AMD EPYC, Intel Xeon).", "r²SCAN optical spectrum in VASP, 4 runs (97 to 102 atoms): 739 to 1,402 s each on 16 vCPUs (AMD EPYC, Intel Xeon).", "r²SCAN+rVV10 elastic constants in VASP, with no result: 3,136 s on 16 vCPUs (AMD EPYC)."]}